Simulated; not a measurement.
{"formula": "Cu2InF6", "space_group": "C2/m", "property": "magnetic moments under pressure", "method": {"name": "r²SCAN, from cells of slightly less and more volume with the shape and atoms relaxed, at 0 K", "program": "dft", "known_error": "In our tests of r²SCAN on three strongly magnetic metals, the net moment's fall with pressure was within 12% of the measured one in two of them, but three times too small in YFe₂, and in 29 crystals whose d ln m/d ln V was 1 or more, another meta-GGA found no magnetic order in half, and typically differed by a factor of two in the rest."}, "notes": ["The remaining notes are on the crystal's structure and ground state.", "Without a U, r²SCAN can turn an insulating oxide or halide with moments into a metal.", "r²SCAN can give a metal moments that are too large, or that the real one lacks, and can choose the wrong order."], "caution": "Some of these results are doubtful; see the notes after them.", "values": {"log_moment_slope_with_log_volume": 0.12, "hydrostatic_bulk_modulus_GPa": 69.6}, "structure": {"cell": {"a": 10.761, "b": 3.87, "c": 6.838, "beta": 125.99}, "sites": [["Cu", "4i", 0.1863, 0, 0.6415], ["In", "2a", 0, 0, 0], ["F", "4i", -0.0007, 0, 0.3038], ["F", "4i", 0.2519, 0, 0.3249], ["F", "4i", 0.3784, 0, 0.9701]], "relaxed_in": "r²SCAN", "starting_structure": "a calculated one from the Alexandria database"}, "ground_state": {"method": "r²SCAN", "program": "dft", "energy_above_hull_meV_per_atom": 112, "magnetic_order": "ferromagnetic", "kind_of_order_is_decided_in_this_method": false}, "notes_on_the_results": {"notes": ["With 2% less and more volume (steps of 0.02 in ln V), and the shape and atoms relaxed, in the same magnetic order, the pressure changes by +1.48 and −1.30 GPa, which is a bulk modulus of 69.6 GPa. Each 1% of volume changes a by 0.64%, b by 0.30% and c by 0.40%, and the angles too.", "The integral of the spin density's size, which is 0.12 μB per atom, changes by −0.23% when squeezed and by +0.25% when stretched, so d ln m/d ln V is 0.12. The net moment doesn't change.", "In this method a strain lowers the structure's energy, so it is mechanically unstable, and these results are for it with its symmetry kept.", "The remaining notes are on the crystal's structure and ground state.", "The magnetic order is undecided, since the lowest states are too close to rank with confidence."]}, "run_times": {"this_property": ["r²SCAN relaxation in a fixed cell, 9 runs (9 atoms, 882 k-points, spin-polarised): from 20 s (3 steps) to 1.7 min (4 steps) on 16 vCPUs, summing to 7.5 min."]}}